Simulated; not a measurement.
{"formula": "YSbOSe2", "space_group": "P4/nmm", "property": "electric field gradients and quadrupole couplings", "method": {"name": "r²SCAN+rVV10", "program": "dft", "known_error": "These runs use's own PAW data, which differ from the ground state's."}, "notes": ["The gradients are for atoms at rest. Vzz is the tensor's principal value of largest size. A coupling is the size of eQVzz/h, for the isotope's tabulated quadrupole moment Q (Stone, IAEA, INDC(NDS)-0833, 2021). A site's number counts its element's sites in the structure's order.", "Spin–orbit coupling is left out, which can move the gradients at and beside Sb. In our tests it moved some heavy elements' by next to nothing, and Bi's in Bi₂Se₃ by over half.", "The remaining notes are on the crystal's structure and ground state.", "The ground state's two gaps alone don't show whether spin–orbit coupling has inverted the bands."], "caution": "Some of these results are doubtful; see the notes after them.", "values": {"sites": {"Y": {"Vzz_1e21_V_per_m2": 8.42, "asymmetry": 0.0}, "Sb": {"Vzz_1e21_V_per_m2": -12.4, "asymmetry": 0.0, "Vzz_axis": "along c (towards a neighbouring Se)", "isotope": "121Sb", "quadrupole_coupling_size_MHz": 162, "highest_NQR_line_MHz": 48.7}, "O": {"Vzz_1e21_V_per_m2": 0.57, "asymmetry": 0.0, "isotope": "17O", "quadrupole_coupling_size_MHz": 0.351, "highest_NQR_line_MHz": 0.105}, "Se1": {"Vzz_1e21_V_per_m2": -31.2, "asymmetry": 0.0}, "Se2": {"Vzz_1e21_V_per_m2": 29.8, "asymmetry": 0.0}}}, "structure": {"origin_choice": 2, "cell": {"a": 3.947, "c": 14.319}, "sites": [["Y", "2c", 0.25, 0.25, 0.0765], ["Sb", "2c", 0.25, 0.25, 0.6382], ["O", "2a", 0.75, 0.25, 0], ["Se", "2c", 0.25, 0.25, 0.3907], ["Se", "2c", 0.25, 0.25, 0.816]], "relaxed_in": "r²SCAN+rVV10", "starting_structure": "a guess, made by putting other elements into a structure that a learned potential had relaxed, and scaling its cell"}, "ground_state": {"method": "r²SCAN+rVV10", "program": "dft", "energy_above_hull_meV_per_atom": 26, "magnetic_order": "none"}, "notes_on_the_results": {"notes": ["By Löwdin's projections in the DFT code, Sb's p orbital along the axis of Vzz holds 0.87 electrons, and the two across it 0.83 each on average. These counts move charge from anions to cations, so they compare only between sites with like neighbours, and to about 0.03 electron. In our tests an imbalance of under 0.2 electron followed the gradient poorly.", "At Y, O, Se1 and Se2, a coarser mesh of k-points may change the gradient by up to a quarter, or by 0.04 × 10²¹ V/m² where it is small.", "The remaining notes are on the crystal's structure and ground state.", "The ground state's bands, in r²SCAN+rVV10, touch or overlap only slightly, and that functional can close a real gap."]}, "run_times": {"this_property": ["r²SCAN+rVV10 single point with electric field gradients (10 atoms, 1,800 k-points): 1.7 min on 4 vCPUs (Intel Xeon).", "r²SCAN+rVV10 single point with electric field gradients on a coarser k-mesh as a check (10 atoms, 864 k-points): 24 s on 4 vCPUs (Intel Xeon).", "r²SCAN+rVV10 single point (10 atoms, 196 k-points): 20 s on 4 vCPUs (AMD EPYC).", "Together these used 9.7 vCPU-minutes."]}}